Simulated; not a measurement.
{"material": "amorphous Hf₅₁Zr₂₄Si₁₄Ta₁₁ oxide", "family": "amorphous high-κ oxides", "design": {"base": "Hf", "second": "Zr", "second_percent": 24, "third": "Si", "third_percent": 14, "fourth": "Ta", "fourth_percent": 11, "nitrogen": 0}, "nominal_atomic_percent": {"Hf": 16.69, "O": 67.27, "Si": 4.58, "Ta": 3.6, "Zr": 7.86}, "method": "The learned potential PET-MAD-S 1.6 cooled 6 melts of about 102 atoms (starting temperature 4200 to 4500 K) at 92 to 98 K/ps, with its pressure corrected to DFT's, to 45% of their starting temperature, and then to 300 K in a few ps. r²SCAN+rVV10 then relaxed each glass's atoms and volume at 0 K. Springs kept the hot anions from pairing. So fast a quench leaves more disorder than a real glass has, and the composition may really crystallise or unmix. VASP then calculated the cells in r²SCAN+rVV10 at one k-point, without spin. A cell counts as relaxed if no force is over 0.15 eV/Å. A learned potential proposes how the ions follow a strain or a field, and directions in which it slides are pinned. That can leave one cell's modulus a fifth too high. The moduli are Voigt's averages, an upper bound. Neighbours are counted within 1.32 times the cation's usual distance to its three nearest anions, and their means are over the cations. The mean bond length averages each kind of bond's median. The formation energy is from the elements' crystals and molecules, whose runs had their own cutoff and k-meshes, with no correction. The electrons' responses are plain r²SCAN's. The spectrum is of independent electrons on a finer mesh, with the empty bands raised by HSE06's shift. Tauc's line is fitted where α is 30,000 to 200,000 per cm, and no gap is given where it ends well below the cells' lowest transitions. The index is at 633 nm, from ε∞ in a finite field, with that spectrum's dispersion.", "check_against_measurements": {"summary": "Against measurements on dense films and bulk glasses of oxides and oxynitrides, this method's mean error, and its root-mean-square error in a change, were: density 1% low and 5% (45 cases); Young's modulus 18% low and 21% (29 cases); index 1% high and 3% (34 cases); dielectric constant κ 3% low and 37% (76 cases); Tauc gap 13% low and 23% (31 cases, and 1 with no value). Over amorphous materials of all sorts, they were 1% high and 2% for 50 bond lengths, and 1% high and 13% for 53 coordination numbers. No formation energy or thermal conductivity was compared.", "properties": {"density": {"bar": "met", "least_change_taken_as_resolved": "12%"}, "Young's modulus": {"bar": "missed, with an error in a change of 21% (23% among films), against a bar of 11% and 64% for predicting no change", "least_change_taken_as_resolved": "26%"}, "refractive index": {"bar": "missed, with an error in a change of 4.1% among films, against a bar of 3.5% and 19% for predicting no change", "least_change_taken_as_resolved": "7%"}, "dielectric constant κ": {"bar": "missed, with an error in a change of 37% (45% among films), against a bar of 15% and 90% for predicting no change", "least_change_taken_as_resolved": "57%"}, "Tauc gap": {"bar": "missed, with an error in a change of 23%, against a bar of 9% and 39% for predicting no change", "least_change_taken_as_resolved": "26%"}, "mean bond length": {"bar": "missed, with an error in a change of 2.7% among films, against a bar of 2% and 22% for predicting no change", "least_change_taken_as_resolved": "4%"}, "mean coordination number": {"bar": "missed, with an error in a change of 13% (15% among films), against a bar of 10% and 69% for predicting no change", "least_change_taken_as_resolved": "17%"}}}, "density_g_per_cm3": {"mean": 7.308, "standard_error": 0.087, "cells": 6}, "youngs_modulus_gpa": {"mean": 126.957, "standard_error": 8.684, "cells": 6}, "refractive_index": {"mean": 2.038, "standard_error": 0.005, "cells": 4}, "static_dielectric_constant": {"mean": 17.805, "standard_error": 0.31, "cells": 4}, "tauc_gap_ev": {"mean": 5.256, "standard_error": 0.031, "cells": 4}, "mean_coordination": {"mean": 6.05, "standard_error": 0.064, "cells": 6}, "mean_bond_length_angstrom": {"mean": 2.055, "standard_error": 0.005, "cells": 6}, "formation_energy_ev_per_atom": {"mean": -3.511, "standard_error": 0.011, "cells": 6}, "reuss_lower_bound_on_youngs_modulus_gpa": 112.96, "neighbours": {"Hf": {"O": {"number": 6.412, "median_distance_angstrom": 2.103}}, "O": {"Hf": {"number": 1.591, "median_distance_angstrom": 2.103}, "Si": {"number": 0.28, "median_distance_angstrom": 1.639}, "Ta": {"number": 0.311, "median_distance_angstrom": 1.972}, "Zr": {"number": 0.762, "median_distance_angstrom": 2.143}}, "Si": {"O": {"number": 4.107, "median_distance_angstrom": 1.639}}, "Ta": {"O": {"number": 5.818, "median_distance_angstrom": 1.972}}, "Zr": {"O": {"number": 6.521, "median_distance_angstrom": 2.143}}}, "spectrum": {"note": "Near and below the gap it includes the defect states that so fast a quench leaves.", "photon_energy_ev": [4.3, 4.8, 5.3, 5.8, 6.3, 6.8, 7.3, 7.8, 8.3], "epsilon_2": [0.0, 0.014, 0.064, 0.412, 1.411, 2.82, 4.03, 4.616, 4.871]}, "notes_on_the_results": {"remarks": ["HSE06's highest filled and lowest empty levels at Γ, which may be a defect's, lie 5.20, 4.97, 4.96, 4.63 eV apart in the cells. It puts the six levels on each side of the gap 1.12 eV further apart, on average, than r²SCAN does.", "Tauc's line is fitted to the cells' mean r²SCAN spectrum of independent electrons, raised by that much, where α is 30,000 to 200,000 cm⁻¹. α first reaches 10,000 cm⁻¹ at 5.40 eV and 100,000 cm⁻¹ at 6.05 eV.", "The cells' own indices are 2.041, 2.039, 2.025, 2.046, and those cells' mean density is 7.300 g/cm³."]}, "run_times": ["melt and quench on the learned potential PET-MAD-S 1.6 (with VASP's single points, to correct its pressure), 6 runs (97 to 104 atoms): 3,361 to 8,928 s each on 4 vCPUs (AMD EPYC, Intel Xeon).", "r²SCAN+rVV10 relaxation in VASP, 6 runs (97 to 104 atoms): 332 to 951 s each on 16 vCPUs (AMD EPYC, Intel Xeon).", "r²SCAN response to a field in VASP, 4 runs (97 to 104 atoms): 1,035 to 2,074 s each on 16 vCPUs (AMD EPYC, Intel Xeon).", "r²SCAN+rVV10 force constants in VASP, 4 runs (97 to 104 atoms): 663 to 933 s each on 16 vCPUs (AMD EPYC).", "r²SCAN+rVV10 elastic constants in VASP, 6 runs (97 to 104 atoms): 922 to 1,506 s each on 16 vCPUs (AMD EPYC, Intel Xeon).", "HSE06 levels in VASP, 4 runs (97 to 104 atoms): 197 to 296 s each on 16 vCPUs (AMD EPYC).", "r²SCAN optical spectrum in VASP, 4 runs (97 to 104 atoms): 537 to 1,154 s each on 16 vCPUs (AMD EPYC)."]}